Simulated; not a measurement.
{"series": "Al(CH3)3* → Al(CH3)2* + CH3* on CoAl(110)", "what_changes": "the layer that covers the face", "about": "These values are gathered from the members' own records, and the series may have further members that aren't given here. A pair of members is compared in the methods that have both. The methods disagree on it if two put it in opposite orders, each by more than any stated margin, and it's otherwise too close to tell if one is within that margin. Signs are counted likewise. A percentage is null where the mean size is within the margin. Agreement between methods doesn't show that they're right.", "quantities": [{"quantity": "the top above the free molecule, in eV", "methods_and_checks": ["Plane-wave PAW DFT. rev-vdW-DF2 made the structures and vibrations, from starts that learned potentials proposed, and r²SCAN+rVV10, optB88-vdW and RPBE are single points on those structures. optB88-vdW is close kin to rev-vdW-DF2, so their agreement shows little. RPBE has no dispersion, so it binds large fragments too weakly, to the slab and to each other. A star marks what is adsorbed. Energies are electronic, with no zero-point energy unless they say so. PET-MAD ran with D3 dispersion. A covered cell keeps its whole layer, and no barrier to getting through that is counted. Against 15 barriers of small molecules on Ru, Rh, Ir and NiAl, derived from measurements (three are those of functionals that match molecular beams, one of them RPBE), the mean absolute error was 0.41 eV (46% of the mean size) in rev-vdW-DF2, 0.50 (55%) in r²SCAN+rVV10, 0.35 (39%) in optB88-vdW and 0.16 (18%) in RPBE. On average rev-vdW-DF2 put the 7 from the gas 0.56 eV (77%) too low, the 5 splittings on the surface 0.29 eV (31%) too low and the 3 recombinations 0.28 eV (22%) too high. In rev-vdW-DF2, 29 differences between them of over 0.2 eV (0.87 on average) were 58% off, and 86% had the right sign. So rev-vdW-DF2 missed our pass mark (0.2 eV and 25%, with differences under 50% off and 85% right in sign). RPBE met it. Trends between faces are barely tested. No measured case had a halogen, a precursor or a large ligand, or was on Mo or a silicide. That check is of clean faces. Among spectators only two values were checked, water's binding among O on Ru and CO's barrier to burning among O on Rh (with 0.44 of a layer, against the measured 0.5), and the mean absolute error was 0.18 eV (20% of the mean size) in rev-vdW-DF2, 0.33 (37%) in r²SCAN+rVV10, 0.18 (21%) in optB88-vdW and 0.27 (30%) in RPBE. These are too few for a pass."], "members": [{"member": "none", "rev-vdW-DF2": -1.27, "r²SCAN+rVV10": -1.62, "optB88-vdW": -1.12, "RPBE": -0.09}, {"member": "CH2CHCH2*, 3 in the cell, or 3.3 a nm²", "note": "On the lowest proposed path DFT couldn't converge this step's saddle, so the barrier is only an estimate, which may be too high or too low. Its own record lists doubts.", "r²SCAN+rVV10": -0.72, "optB88-vdW": -0.38, "RPBE": 1.29}, {"member": "PF3*, 3 in the cell, or 3.3 a nm²", "note": "On the lowest proposed path DFT found no saddle, and its start relaxed straight to the products. Its own record lists doubts.", "rev-vdW-DF2": -0.7, "r²SCAN+rVV10": -1.0, "optB88-vdW": -0.72, "RPBE": 0.95}, {"member": "CH3*, 6 in the cell, or 6.6 a nm²", "note": "On the lowest proposed path DFT couldn't converge this step's saddle, so the barrier is only an estimate, which may be too high or too low. Its own record lists doubts. ", "r²SCAN+rVV10": 0.89, "optB88-vdW": 1.27, "RPBE": 3.2}, {"member": "CO*, 6 in the cell, or 6.6 a nm²", "note": "On the lowest proposed path DFT found no saddle, and its start relaxed straight to the products. Its own record lists doubts. ", "rev-vdW-DF2": -0.66, "r²SCAN+rVV10": -1.0, "optB88-vdW": -0.68, "RPBE": 1.17}, {"member": "Cl*, 6 in the cell, or 6.6 a nm²", "note": "Its own record lists doubts. ", "rev-vdW-DF2": -0.22, "r²SCAN+rVV10": -0.42, "optB88-vdW": -0.18, "RPBE": 1.32}, {"member": "Al*, 13 in the cell, or 14.3 a nm²", "note": "On the lowest proposed path DFT found no saddle, and its start relaxed straight to the products. Its own record lists doubts.", "rev-vdW-DF2": -1.38, "r²SCAN+rVV10": -1.51, "optB88-vdW": -1.41}, {"member": "Co*, 16 in the cell, or 17.6 a nm²", "note": "On the lowest proposed path DFT found no saddle, and its start relaxed straight to the products. Its own record lists doubts.", "rev-vdW-DF2": -1.06, "optB88-vdW": -0.9, "RPBE": 0.81}]}]}